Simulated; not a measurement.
{"formula": "Y4Pd3Ag", "space_group": "Pmm2", "property": "optical response and colour of a metal", "method": {"name": "r²SCAN", "program": "dft", "known_error": "In our tests on 21 metals, its reflectance near 633 nm missed the measured one by 4 percentage points in the median, but by 19 to 28 in copper, TiN and AuAl₂, and in an earlier test by 38 in VN."}, "notes": ["The spectrum is that of independent particles, without local fields or spin–orbit coupling. The free electrons' damping isn't calculated, but taken as 0.1 eV. The transitions between bands are smeared by 0.1 eV, and their lifetimes, which would smooth peaks and dips, are left out.", "A reflectance is a flat surface's at normal incidence, and the colour is that of its mirror reflection in daylight. They and ε are means over polarisations. The film is free-standing and has that mean ε, and the sunlight is AM1.5G. The sphere is far smaller than the wavelength, and a value for a range is a mean over photon energy.", "The lowest plasmon is taken as the first energy at which ε₁ rises through zero with an ε₂ under 2, or under 5 if that zero is sharp. The strongest peak of energy loss can lie far higher. Over 8 eV ε₁ often grazes zero, so the plasmon can be many eV wide, and another zero could have counted. Its energy hasn't been tested against measurement."], "structure": {"cell": {"a": 3.736, "b": 4.637, "c": 10.562}, "sites": [["Y", "1a", 0, 0, 0], ["Y", "1b", 0, 0.5, 0.285], ["Y", "1c", 0.5, 0, 0.5035], ["Y", "1d", 0.5, 0.5, 0.7696], ["Pd", "1a", 0, 0, 0.725], ["Pd", "1b", 0, 0.5, 0.5546], ["Pd", "1c", 0.5, 0, 0.2231], ["Ag", "1d", 0.5, 0.5, 0.0584]], "relaxed_in": "r²SCAN", "starting_structure": "a calculated one from the Alexandria database"}, "values": {"unscreened_plasma_energy_of_free_electrons_eV": 4.16, "least_unscreened_plasma_energy_over_polarisations_eV": 3.1, "polarisation_of_plasmon_and_onset": "along b", "lowest_plasmon_eV": 11.72, "interband_onset_eV": null, "reflectance_percent": {"450 nm": 44, "550 nm": 53, "633 nm": 54, "650 nm": 54}, "permittivity_at_633_nm": {"ε1": -3.7, "ε2": 14}, "interband_ε2": {"0.5 eV": 42, "0.75 eV": 44, "1 eV": 31, "1.25 eV": 23, "1.5 eV": 17, "2 eV": 14, "3 eV": 7.1, "5 eV": 6.0}, "plasmonic_quality_−ε1/ε2_at_633_nm": 0.26, "colour_CIELAB": {"L*": 77, "a*": -1, "b*": 9, "C*": 9}, "sunlight_absorbed_by_an_opaque_piece_percent": 41, "daylight_through_a_10_nm_film_percent": 34, "width_of_hyperbolic_range_eV": 0.0, "absorption_of_a_small_sphere_in_water_um2_per_um3": {"400 to 700 nm": 26, "700 to 1350 nm": 7.0}, "mean_interband_ε2_from_800_to_2500_nm": 31}, "ground_state": {"method": "r²SCAN", "program": "dft", "energy_above_hull_meV_per_atom": 6, "magnetic_order": "none"}, "notes_on_the_results": {"notes": ["The free electrons' plasma energy is 4.16 eV (4.2 along a, 5.0 along b and 3.1 along c). The plasmon is given for light polarised along b, where the crystal conducts best. That polarisation's ε₁ first rises through zero at 2.46 eV, but with an ε₂ of 6.1 that is too damped to count as a plasmon. The lowest zero that is sharp, or has little loss, is the plasmon at 11.72 eV.", "For light polarised along b, the ε₂ of the transitions between bands is already over 1 at 0.3 eV, the lowest energy that is looked at, so no onset is given. A clear window, in which it stays under 1 just above the plasmon, is looked for only where the plasmon lies under 5 eV.", "At 633 nm, depending on the polarisation, it reflects 58% along a, 51% along b and 54% along c, a contrast of 7 points.", "The absorption of a small sphere of it in water has no strong, clear peak between 0.5 and 5 eV, but rises to 80 μm² per μm³ by 5 eV. The sphere's plasmon needs ε₁ near −3.5 and a small ε₂.", "From 5.53 eV to 6.72 eV, ε₁ is negative for one polarisation and positive for another, and that is the widest of several such stretches. But to count as hyperbolic it has to be larger in size than ε₂ in both, and no such range is 0.05 eV wide. Within that stretch it comes nearest at 6.52 eV, where ε is −1.1 + 4.8i along a, 0.99 + 4.9i along b and −2.2 + 5.1i along c."]}, "run_times": {"this_property": ["r²SCAN single point with independent-particle optics (8 atoms, 324 k-points, 162-point k-mesh for the optics, 148 bands, k·p interpolation between the k-points): 2.0 min on 4 vCPUs (AMD EPYC)."]}}